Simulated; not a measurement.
{"material": "amorphous Al₆₄Hf₃₆ oxide", "family": "amorphous high-κ oxides", "design": {"base": "Al", "second": "Hf", "second_percent": 36, "third": null, "third_percent": 0, "fourth": null, "fourth_percent": 0, "nitrogen": 0}, "nominal_atomic_percent": {"Al": 23.88, "Hf": 13.43, "O": 62.69}, "method": "One cell of this glass, which learned potentials quenched from the melt and DFT then relaxed. One cell's values scatter about the glass's. Springs kept the hot anions from pairing. So fast a quench leaves more disorder than a real glass has, and the composition may really crystallise or unmix. VASP then calculated the cells in r²SCAN+rVV10 at one k-point, without spin. A learned potential proposes how the ions follow a strain or a field, and directions in which it slides are pinned. That can leave one cell's modulus a fifth too high. The moduli are Voigt's averages, an upper bound. Neighbours are counted within 1.32 times the cation's usual distance to its three nearest anions, and their means are over the cations. The mean bond length averages each kind of bond's median. The formation energy is from the elements' crystals and molecules, with no correction. The electrons' responses are plain r²SCAN's. The spectrum is of independent electrons on a finer mesh, with the empty bands raised by HSE06's shift. Tauc's line is fitted where α is 30,000 to 200,000 per cm, and no gap is given where it ends well below the cells' lowest transitions. The index is at 633 nm, from ε∞ in a finite field, with that spectrum's dispersion.", "check_against_measurements": {"summary": "Against measurements on dense films and bulk glasses of oxides and oxynitrides, this method's mean error, and its root-mean-square error in a change, were: density 1% low and 5% (45 cases); Young's modulus 18% low and 21% (29 cases); index 1% high and 3% (34 cases); dielectric constant κ 3% low and 37% (76 cases); Tauc gap 13% low and 23% (31 cases, and 1 with no value). Over amorphous materials of all sorts, they were 1% high and 2% for 50 bond lengths, and 1% high and 13% for 53 coordination numbers. No formation energy or thermal conductivity was compared.", "properties": {"density": {"bar": "met", "least_change_taken_as_resolved": "12%"}, "Young's modulus": {"bar": "missed, with an error in a change of 21% (23% among films), against a bar of 11% and 64% for predicting no change", "least_change_taken_as_resolved": "26%"}, "refractive index": {"bar": "missed, with an error in a change of 4.1% among films, against a bar of 3.5% and 19% for predicting no change", "least_change_taken_as_resolved": "7%"}, "dielectric constant κ": {"bar": "missed, with an error in a change of 37% (45% among films), against a bar of 15% and 90% for predicting no change", "least_change_taken_as_resolved": "57%"}, "Tauc gap": {"bar": "missed, with an error in a change of 23%, against a bar of 9% and 39% for predicting no change", "least_change_taken_as_resolved": "26%"}, "mean bond length": {"bar": "missed, with an error in a change of 2.7% among films, against a bar of 2% and 22% for predicting no change", "least_change_taken_as_resolved": "4%"}, "mean coordination number": {"bar": "missed, with an error in a change of 13% (15% among films), against a bar of 10% and 69% for predicting no change", "least_change_taken_as_resolved": "17%"}}}, "atoms_in_the_cell": {"Al": 24, "Hf": 13, "O": 62}, "density_g_per_cm3": 6.019, "youngs_modulus_gpa": 170.353, "mean_coordination": 5.216, "mean_bond_length_angstrom": 1.933, "formation_energy_ev_per_atom": -3.416, "static_dielectric_constant": 13.926, "refractive_index": 1.87, "tauc_gap_ev": 5.819, "bulk_modulus_gpa": 150.601, "shear_modulus_gpa": 64.947, "electronic_dielectric_constant": 3.422, "hse06_gap_between_levels_at_gamma_ev": 5.525, "failures": [], "structure_from_the_learned_potential": {"cubic_cell_side_angstrom": 10.308, "positions_angstrom": {"Al": [[1.207, 7.486, 5.538], [0.402, 8.75, 0.987], [9.249, 5.192, 6.719], [10.186, 1.517, 8.723], [2.07, 2.465, 0.065], [2.654, 1.308, 3.966], [6.728, 0.746, 6.68], [9.154, 6.103, 1.332], [1.442, 4.679, 1.896], [7.815, 0.226, 9.518], [6.746, 1.736, 3.546], [9.945, 4.447, 9.633], [5.135, 9.61, 8.938], [1.176, 4.139, 5.036], [9.755, 6.077, 4.222], [9.339, 9.197, 3.775], [2.793, 8.888, 2.99], [6.914, 5.331, 3.54], [2.347, 1.251, 7.211], [7.639, 2.908, 7.972], [9.447, 9.557, 6.89], [7.211, 3.824, 0.886], [6.171, 8.546, 2.912], [4.066, 9.995, 5.94]], "Hf": [[4.72, 3.295, 5.444], [5.849, 5.207, 8.153], [9.773, 1.648, 1.669], [3.613, 7.124, 0.581], [4.509, 3.974, 2.282], [2.178, 5.04, 8.003], [4.606, 0.891, 1.725], [7.198, 7.297, 10.048], [2.013, 8.324, 8.336], [4.844, 2.381, 9.044], [9.67, 1.854, 5.252], [6.948, 7.697, 5.838], [4.045, 6.6, 5.082]], "O": [[9.158, 2.935, 8.924], [3.057, 9.951, 4.464], [6.395, 3.722, 4.219], [8.56, 1.666, 3.553], [3.12, 5.305, 1.528], [6.764, 7.741, 1.509], [2.353, 6.561, 9.399], [4.39, 8.397, 2.282], [5.37, 6.387, 9.884], [0.805, 4.99, 3.489], [4.061, 2.301, 3.439], [6.781, 9.144, 9.372], [2.492, 7.541, 4.249], [9.258, 7.739, 0.744], [6.214, 4.971, 1.907], [9.221, 0.052, 8.457], [1.395, 2.945, 1.693], [6.054, 0.086, 2.823], [6.137, 2.46, 1.892], [3.835, 2.706, 0.682], [1.95, 8.054, 1.604], [8.335, 6.194, 5.462], [8.144, 1.869, 6.544], [8.358, 0.743, 0.713], [10.268, 7.759, 4.156], [7.723, 4.586, 7.476], [5.66, 3.021, 7.239], [3.444, 1.609, 5.868], [9.815, 10.137, 5.235], [5.964, 6.76, 4.081], [1.354, 3.761, 9.372], [8.83, 3.352, 1.319], [6.868, 1.364, 8.559], [2.73, 0.398, 2.259], [3.971, 4.337, 8.653], [4.975, 8.404, 5.649], [0.928, 9.098, 9.678], [0.38, 8.316, 6.938], [0.633, 1.504, 7.123], [3.834, 8.587, 9.404], [5.065, 5.35, 6.312], [5.165, 0.071, 7.351], [2.914, 1.776, 8.772], [2.688, 9.816, 7.132], [8.556, 5.752, 2.946], [10.182, 9.883, 2.348], [2.513, 4.05, 6.214], [10.28, 5.408, 8.156], [9.801, 3.792, 5.686], [7.661, 9.431, 6.6], [2.639, 6.895, 6.738], [4.977, 0.588, 10.124], [6.398, 3.643, 9.622], [1.223, 2.3, 4.385], [3.922, 4.802, 4.051], [0.301, 5.362, 0.79], [6.806, 7.011, 7.776], [0.518, 5.858, 5.709], [8.168, 5.415, 10.307], [0.661, 1.354, 10.272], [7.652, 8.681, 4.011], [5.962, 1.317, 5.145]]}}, "structure_relaxed_by_dft": {"cubic_cell_side_angstrom": 10.299, "positions_angstrom": {"Al": [[1.202, 7.483, 5.534], [0.399, 8.745, 0.984], [9.244, 5.194, 6.719], [10.183, 1.521, 8.721], [2.082, 2.448, 0.064], [2.648, 1.311, 3.951], [6.716, 0.753, 6.672], [9.149, 6.094, 1.333], [1.446, 4.679, 1.89], [7.814, 0.228, 9.515], [6.74, 1.75, 3.544], [9.933, 4.442, 9.627], [5.135, 9.594, 8.926], [1.173, 4.14, 5.03], [9.74, 6.068, 4.222], [9.327, 9.192, 3.777], [2.781, 8.883, 2.984], [6.899, 5.331, 3.524], [2.343, 1.248, 7.2], [7.626, 2.909, 7.975], [9.429, 9.549, 6.89], [7.207, 3.808, 0.885], [6.17, 8.552, 2.911], [4.056, 9.982, 5.932]], "Hf": [[4.713, 3.291, 5.435], [5.845, 5.2, 8.152], [9.787, 1.656, 1.684], [3.622, 7.116, 0.579], [4.505, 3.965, 2.264], [2.182, 5.028, 8.006], [4.598, 0.879, 1.725], [7.202, 7.292, 10.04], [2.007, 8.31, 8.328], [4.845, 2.357, 9.02], [9.658, 1.855, 5.254], [6.934, 7.691, 5.836], [4.03, 6.58, 5.082]], "O": [[9.15, 2.934, 8.921], [3.054, 9.948, 4.455], [6.389, 3.72, 4.202], [8.554, 1.664, 3.553], [3.118, 5.298, 1.516], [6.75, 7.726, 1.515], [2.358, 6.548, 9.388], [4.386, 8.403, 2.273], [5.362, 6.376, 9.883], [0.798, 4.987, 3.481], [4.056, 2.298, 3.428], [6.781, 9.136, 9.368], [2.489, 7.541, 4.247], [9.246, 7.731, 0.73], [6.208, 4.967, 1.894], [9.212, 0.064, 8.445], [1.408, 2.944, 1.692], [6.053, 0.094, 2.836], [6.133, 2.456, 1.889], [3.839, 2.686, 0.679], [1.942, 8.042, 1.6], [8.33, 6.198, 5.468], [8.133, 1.876, 6.541], [8.371, 0.75, 0.713], [10.253, 7.751, 4.151], [7.722, 4.589, 7.478], [5.675, 3.024, 7.228], [3.441, 1.611, 5.859], [9.797, 10.127, 5.238], [5.953, 6.753, 4.082], [1.354, 3.746, 9.368], [8.832, 3.352, 1.326], [6.86, 1.356, 8.552], [2.713, 0.396, 2.251], [3.971, 4.314, 8.642], [4.964, 8.396, 5.65], [0.922, 9.094, 9.665], [0.369, 8.304, 6.934], [0.63, 1.516, 7.114], [3.832, 8.573, 9.386], [5.053, 5.344, 6.314], [5.145, 0.091, 7.35], [2.91, 1.762, 8.764], [2.674, 9.804, 7.112], [8.543, 5.749, 2.945], [10.173, 9.871, 2.352], [2.526, 4.05, 6.192], [10.279, 5.404, 8.152], [9.787, 3.795, 5.682], [7.642, 9.428, 6.598], [2.626, 6.879, 6.737], [4.975, 0.572, 10.118], [6.4, 3.622, 9.608], [1.212, 2.301, 4.371], [3.923, 4.801, 4.032], [0.306, 5.362, 0.782], [6.798, 7.012, 7.783], [0.519, 5.852, 5.703], [8.163, 5.401, 10.297], [0.669, 1.345, 10.267], [7.643, 8.674, 4.015], [5.955, 1.33, 5.142]]}}, "run_times": ["melt and quench on the learned potential PET-MAD-S 1.6, 6 runs (99 to 102 atoms): 6,459 to 9,044 s each on 4 vCPUs (AMD EPYC).", "r²SCAN+rVV10 relaxation in VASP, 6 runs (99 to 102 atoms): 198 to 369 s each on 16 vCPUs (AMD EPYC, Intel Xeon).", "r²SCAN response to a field in VASP, 4 runs (99 to 102 atoms): 593 to 1,551 s each on 16 vCPUs (AMD EPYC, Intel Xeon).", "r²SCAN+rVV10 force constants in VASP, 4 runs (99 to 102 atoms): 431 to 593 s each on 16 vCPUs (AMD EPYC, Intel Xeon).", "r²SCAN+rVV10 elastic constants in VASP, 6 runs (99 to 102 atoms): 603 to 1,334 s each on 16 vCPUs (AMD EPYC, Intel Xeon).", "HSE06 levels in VASP, 4 runs (99 to 102 atoms): 114 to 205 s each on 16 vCPUs (AMD EPYC).", "r²SCAN optical spectrum in VASP, 4 runs (99 to 102 atoms): 380 to 662 s each on 16 vCPUs (AMD EPYC, Intel Xeon)."]}